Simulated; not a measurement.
{"formula": "Hf2MnCu", "space_group": "P4/mmm", "property": "magnetocrystalline anisotropy and orbital moments", "method": {"name": "r²SCAN with spin–orbit coupling, in the projected form, by second variation, summed by tetrahedra", "program": "dft", "known_error": "On 20 ferromagnetic metals in our tests, given their measured structures and orders, it had the measured easy direction for 16 and the anisotropy constant within a factor of two for 10, but another order can reverse its sign. r²SCAN has no unique form for spins that can tilt. On 60 random magnets with small cells, in the DFT code but with smearing, older PAW data and coarser k-meshes, the spin–orbit part in its multicollinear form, which we trust less, differed from the projected form's by a median of 21%, and had the other sign for 6. In the projected form, second variation came within 10% of self-consistent runs for 56 of the 58 of those that had both."}, "notes": ["The anisotropy field is 2K/M, the magnetic hardness is √(K/μ₀M²), and the bound on the energy product is for a coercivity as large as that field.", "With so heavy an element, second variation can be a third off a self-consistent result.", "The anisotropy is for 0 K, and includes the dipolar energy. We haven't tested the orbital moments against measurements.", "The remaining notes are on the crystal's structure and ground state.", "r²SCAN can give a metal moments that are too large, or that the real one lacks, and can choose the wrong order."], "structure": {"cell": {"a": 3.19, "c": 6.798}, "sites": [["Hf", "2g", 0, 0, 0.2551], ["Mn", "1c", 0.5, 0.5, 0], ["Cu", "1d", 0.5, 0.5, 0.5]], "relaxed_in": "r²SCAN", "starting_structure": "a calculated one from the Alexandria database"}, "values": {"anisotropy_constant_MJ_per_m3": 11.9, "anisotropy_energy_meV_per_magnetic_atom": 5.2, "easy_axis": "c", "direction_is_clear_of_the_k_point_error": true, "anisotropy_field_T": 90, "magnetic_hardness_parameter": 11.56, "bound_on_the_energy_product_kJ_per_m3": 22, "spin_magnetisation_T": 0.34, "orbital_moments_μB": {"spins along c": {"Hf": -0.074, "Mn": -0.061, "Cu": 0.012}, "spins along a": {"Hf": -0.049, "Mn": -0.026, "Cu": 0.009}}}, "ground_state": {"method": "r²SCAN", "program": "dft", "energy_above_hull_meV_per_atom": 81, "magnetic_order": "ferromagnetic"}, "notes_on_the_results": {"notes": ["Spin–orbit coupling is added to the collinear state by second variation. In r²SCAN the spin moments within atomic spheres are Hf −0.35, Mn 3.33, Cu −0.03 μB. The magnetic atoms are taken to be those of Mn.", "The easy axis is c. Spins at right angles to it, along a, cost 5.16 meV per magnetic atom more, so K = 11.95 MJ/m³, to within about 0.42 from the k-points and how they are summed.", "In meV per magnetic atom, the energy along a less that along c is made of +4.87 from spin–orbit coupling in second variation with smearing, +0.36 from removing the smearing and −0.07 from the dipolar fields between the atoms (without a sample's shape). Half the change in each element's spin–orbit energy is Hf +3.89, Mn −0.31, Cu −0.05. That splits what two elements cause together equally between them, and would add up to the first part if second order were exact.", "Orbital moments are means over a site's atoms, projected on orthogonalised (Löwdin) atomic orbitals, in second variation, and positive where parallel to the atom's spin.", "The dipolar part is summed over the spin density of the run without spin–orbit coupling. It leaves out each atom's field on itself, taking an atom to be all the points that lie nearest to it.", "In its projected form, r²SCAN sees the spin density only along the direction that is being tested, so a tilt of the spins away from that direction has no exchange field.", "The finest k-mesh has 4,096 points. The directions' energies are summed on it by tetrahedra, which have no smearing but converge more slowly with the k-mesh. The density, the spin and orbital moments and the elements' shares have a Gaussian smearing of 0.1 eV. The PAW data and the cutoff, of 528 eV, are the defaults of the DFT code."]}, "run_times": {"this_property": ["r²SCAN single point (4 atoms, 512 k-points, spin-polarised): 12 s on 4 vCPUs (Intel Xeon).", "NumPy and SciPy, dipolar sum over the spin density: 1 s on 4 vCPUs (Intel Xeon).", "r²SCAN single point with force-theorem magnetic anisotropy, continued from the converged state (4 atoms, 512 k-points, 4,096-point k-mesh for the non-self-consistent bands, spin-polarised): 80 s on 4 vCPUs (Intel Xeon).", "Together these used 6.2 vCPU-minutes."]}}